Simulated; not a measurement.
{"formula": "SrPd2GeSb", "space_group": "P4/nmm", "property": "Mössbauer parameters", "of": {"nucleus": "121Sb"}, "method": {"name": "r²SCAN", "program": "dft", "known_error": "In our tests its isomer shifts missed 16 measured ones by 0.5 mm/s on average, and its quadrupole couplings missed 83 measured ones of various elements, three of them Sb's, by 10% in the median."}, "notes": ["The parameters are for atoms at rest. Velocities are for the γ ray of 37.13 keV. The coupling is eQVzz, for the ground level's tabulated quadrupole moment Q of −543 mb (Stone, IAEA, INDC(NDS)-0833, 2021).", "The isomer shift is against InSb, from the density at the nucleus by a straight line that is fitted to the measured shifts of 16 sites. In our tests that line put InSb itself at +0.47 mm/s, and not at zero. How well it ranks similar crystals hasn't been tested.", "Spin–orbit coupling is left out, which can move the gradients at and beside Sb. In our tests it moved some heavy elements' by next to nothing, and Bi's in Bi₂Se₃ by over half."], "values": {"sites": {"Sb": {"isomer_shift_mm_per_s": 1.23, "quadrupole_coupling_mm_per_s": -2.93, "Vzz_1e21_V_per_m2": 6.68, "asymmetry": 0, "Vzz_axis": "along c (towards a neighbouring Pd)"}}}, "structure": {"origin_choice": 2, "cell": {"a": 4.522, "c": 10.534}, "sites": [["Sr", "2c", 0.25, 0.25, 0.2593], ["Pd", "2a", 0.75, 0.25, 0], ["Pd", "2c", 0.25, 0.25, 0.6104], ["Ge", "2b", 0.75, 0.25, 0.5], ["Sb", "2c", 0.25, 0.25, 0.8634]], "relaxed_in": "r²SCAN", "starting_structure": "a calculated one from the Open Quantum Materials Database"}, "ground_state": {"method": "r²SCAN", "program": "dft", "energy_above_hull_meV_per_atom": 2, "magnetic_order": "none"}, "notes_on_the_results": {"notes": ["By Löwdin's projections, Sb's valence shell holds 1.50 s and 3.53 p electrons, of which the p orbital along the axis of Vzz holds 1.11 electrons, and the two across it 1.21 each on average. These counts move charge from anions to cations, so they compare only between sites with like neighbours, and to about 0.03 electron. In our tests an imbalance of under 0.2 electron followed the gradient poorly. In a few test crystals an s electron was worth about −19 mm/s of shift, and a p electron +1."]}, "run_times": {"this_property": ["r²SCAN single point with electric field gradients (10 atoms, 1,960 k-points): 14 s on 16 vCPUs (AMD EPYC).", "r²SCAN single point with electric field gradients (10 atoms, 864 k-points): 28 s on 4 vCPUs (AMD EPYC).", "r²SCAN single point (10 atoms, 384 k-points): 27 s on 4 vCPUs (AMD EPYC).", "Together these used 7.4 vCPU-minutes."]}}